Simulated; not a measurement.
{"formula": "La4ZrAs5", "space_group": "I4", "property": "electric field gradients and quadrupole couplings", "method": {"name": "r²SCAN+rVV10", "program": "dft", "known_error": "In our tests on 74 crystals, 83 quadrupole couplings of various elements lay typically 10% from the measured ones, and within 25% four times in five, though small ones can be far off."}, "notes": ["The gradients are for atoms at rest. Vzz is the tensor's principal value of largest size. A coupling is the size of eQVzz/h, for the isotope's tabulated quadrupole moment Q (Stone, IAEA, INDC(NDS)-0833, 2021). A site's number counts its element's sites in the structure's order."], "caution": "Some of these results are doubtful; see the notes after them.", "values": {"sites": {"La": {"Vzz_1e21_V_per_m2": 4.03, "asymmetry": 0.08, "isotope": "139La", "quadrupole_coupling_size_MHz": 20.1, "highest_NQR_line_MHz": 4.3}, "Zr": {"Vzz_1e21_V_per_m2": 7.62, "asymmetry": 0.0, "isotope": "91Zr", "quadrupole_coupling_size_MHz": 32.4, "highest_NQR_line_MHz": 9.73}, "As1": {"Vzz_1e21_V_per_m2": 10.6, "asymmetry": 0.0, "Vzz_axis": "along c (towards a neighbouring Zr)", "isotope": "75As", "quadrupole_coupling_size_MHz": 79.5, "highest_NQR_line_MHz": 39.7}, "As2": {"Vzz_1e21_V_per_m2": 3.08, "asymmetry": 0.16, "Vzz_axis": "at right angles to c (along its bonds to La and Zr)", "isotope": "75As", "quadrupole_coupling_size_MHz": 23.2, "highest_NQR_line_MHz": 11.6}}}, "structure": {"cell": {"a": 9.491, "c": 6.039}, "sites": [["La", "8c", 0.0959, 0.2999, 0], ["Zr", "2a", 0, 0, 0.494], ["As", "2a", 0, 0, 0.0051], ["As", "8c", 0.0946, 0.2814, 0.4998]], "relaxed_in": "r²SCAN+rVV10", "starting_structure": "a calculated one from the Alexandria database"}, "ground_state": {"method": "r²SCAN+rVV10", "program": "dft", "energy_above_hull_meV_per_atom": 56, "magnetic_order": "none"}, "notes_on_the_results": {"notes": ["By Löwdin's projections, As1's p orbital along the axis of Vzz holds 1.29 electrons, and the two across it 1.32 each on average; As2's p orbital along the axis of Vzz holds 1.32 electrons, and the two across it 1.32 each on average. These counts move charge from anions to cations, so they compare only between sites with like neighbours, and to about 0.03 electron. In our tests an imbalance of under 0.2 electron followed the gradient poorly.", "At La and Zr, a coarser mesh of k-points may change the gradient by up to a quarter, or by 0.04 × 10²¹ V/m² where it is small."]}, "run_times": {"this_property": ["r²SCAN+rVV10 single point with electric field gradients, 2 runs (10 atoms): 26 s (768 k-points) and 42 s (1,440 k-points) on 16 vCPUs (AMD EPYC).", "r²SCAN+rVV10 single point (10 atoms, 320 k-points): 21 s on 16 vCPUs (AMD EPYC).", "Together these used 24 vCPU-minutes."]}}